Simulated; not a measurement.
{"formula": "Pd2HfSn", "space_group": "Fm-3m", "property": "surface energy and work function", "of": {"face": "(1 0 0)", "terminations": ["HfSn, with 2 Pd at 1.64 Å beneath it as cut", "2 Pd, with HfSn at 1.64 Å beneath it as cut"]}, "method": {"name": "r²SCAN on a slab", "program": "dft", "known_error": "In our r²SCAN tests, work functions were 0.2 eV too low on average and up to 0.7 (37 faces of 16 crystals), and five elements' mean surface energies within 21% of measurement; compounds' are untested."}, "notes": ["The surface stress is rough: in our test on one face of a metal, it went from 0.8 to 1.9 N/m with the mesh and the thickness.", "The cut breaks 18.6 Pd–Hf (2.84 Å), 18.6 Pd–Sn (2.84 Å), 9.3 Hf–Sn (3.28 Å) and 9.3 Pd–Pd (3.28 Å) bonds per nm², for the two new faces together.", "The slab's two sides differ, so its energy and stress are their means, and any pair of numbers is in the order of the terminations.", "The slab is bare and stoichiometric. A learned potential (PET-OMat) chose its cut and starting positions, from which r²SCAN relaxed it, with its middle held. A reconstruction may have been missed, and no other thickness was tried.", "The values leave out spin–orbit coupling."], "values": {"mean_surface_energy_J_per_m2": 1.64, "work_function_eV": [3.72, 4.41], "mean_tensile_surface_stress_averaged_over_directions_N_per_m": 2.3, "outer_atoms_move_out_from_slab_middle_A": [{"Hf": -0.13, "Sn": 0.12}, {"Pd": -0.2}]}, "structure": {"cell": {"a": 6.56}, "sites": [["Pd", "8c", 0.25, 0.25, 0.25], ["Hf", "4a", 0, 0, 0], ["Sn", "4b", 0.5, 0.5, 0.5]], "relaxed_in": "r²SCAN", "starting_structure": "a calculated one from the Materials Cloud three-dimensional crystals database, as copied in the data set Massive Atomic Diversity", "slab": {"atoms": 20, "thickness_A": 16.4, "surface_cell": {"a": 4.64, "b": 4.64, "gamma": 90.0}}}, "ground_state": {"method": "r²SCAN", "program": "dft", "energy_above_hull_meV_per_atom": 59, "magnetic_order": "none"}, "notes_on_the_results": {"notes": ["Another cut of this face gives 1.66 J/m²."]}, "run_times": {"this_property": ["The learned potential PET-OMat, first guess at the structure, which DFT may not use (4 atoms): 11 s on 4 vCPUs (AMD EPYC).", "The learned potential PET-OMat, screening and relaxations of candidate slabs, 3 runs (at most 112 atoms): from 35 s (1 face) to 1.7 min (8 faces) on 16 vCPUs, summing to 3.1 min.", "r²SCAN relaxation in a fixed cell, 5 runs (cell with vacuum): from 19 s (16 atoms, 64 k-points, 6 steps) to 80 s (40 atoms, 36 k-points, 6 steps) on 16 vCPUs (AMD EPYC), summing to 3.4 min.", "r²SCAN single point, 5 runs: from 32 s (20 atoms, 144 k-points, cell with vacuum) to 73 s (40 atoms, 81 k-points, cell with vacuum) on 16 vCPUs (AMD EPYC), summing to 4.0 min.", "r²SCAN single point, 5 runs: from 50 s (4 atoms, 2,592 k-points) to 1.7 min (4 atoms, 3,024 k-points) on 4 vCPUs (AMD EPYC), summing to 6.1 min.", "Together these used 3.2 vCPU-hours.", "These runs were for 5 cuts of its faces together."]}}